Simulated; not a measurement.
{"formula": "(H3O)CdCl3", "space_group": "Pnma", "property": "surface energy and band edges", "of": {"face": "(1 1 1)", "termination": "H (out of H2Cl), with Cl (out of HCl2) at 0.38 Å, O at 0.50 Å, HCl at 0.67 Å, HCl (out of HCl2) at 1.37 Å, HCl (out of H2Cl) at 1.69 Å and Cl at 2.03 Å beneath it as cut"}, "method": {"name": "r²SCAN+rVV10 on a slab", "program": "dft"}, "notes": ["The cut isn't flat, but goes round some atoms.", "The slab is bare and stoichiometric. A learned potential (PET-OMat) chose its cut and starting positions, from which r²SCAN+rVV10 relaxed it, with its middle held.", "The remaining notes are on the crystal's structure and ground state.", "The gap in r²SCAN+rVV10 is typically 20 to 30% too narrow, by our tests."], "caution": "Some of these results are doubtful; see the notes after them.", "values": {"surface_energy_J_per_m2": null, "ionisation_energy_eV": null, "electron_affinity_eV": null}, "structure": {"cell": {"a": 8.803, "b": 4.044, "c": 14.829}, "sites": [["Cd", "4c", 0.2025, 0.25, 0.026], ["O", "4c", 0.4505, 0.25, 0.799], ["H", "4c", 0.4374, 0.25, 0.7321], ["H", "8d", 0.0197, 0.0546, 0.6883], ["Cl", "4c", -0.0153, 0.25, 0.9031], ["Cl", "4c", 0.1566, 0.25, 0.4635], ["Cl", "4c", 0.3108, 0.25, 0.1891]], "relaxed_in": "r²SCAN+rVV10", "starting_structure": "a calculated one from the Materials Project", "slab": {"atoms": 96, "thickness_A": 10.7, "surface_cell": {"a": 9.69, "b": 15.37, "gamma": 83.7}}}, "ground_state": {"method": "r²SCAN+rVV10", "program": "dft", "energy_above_hull_meV_per_atom": 26, "magnetic_order": "none"}, "notes_on_the_results": {"notes": ["More than 3.5 Å below the face, neighbouring atoms move 1.6 Å against each other as the slab relaxes, so it may no longer be a piece of this crystal. So its figures are unreliable, and none is given as a value.", "The cut breaks 5.4 Cd–Cl (2.55 to 2.81 Å) bonds per nm², besides 2.7 H–Cl (1.93 Å) contacts, for the two new faces together.", "The remaining notes are on the crystal's structure and ground state.", "The crystal's relaxation moved far from the starting structure."], "on_the_method": {"known_error": "None applies, since it gives no value."}}, "run_times": {"this_property": ["The learned potential PET-OMat, first guess at the structure, which DFT may not use (32 atoms): 12 s on 4 vCPUs (AMD EPYC).", "The learned potential PET-OMat, screening and relaxations of candidate slabs, 3 runs (at most 128 atoms): from 3.8 min (1 face) to 24 min (13 faces) on 16 vCPUs (AMD EPYC), summing to 32 min.", "r²SCAN+rVV10 relaxation in a fixed cell, 8 runs (cell with vacuum): from 22 s (32 atoms, 8 k-points, 7 steps) to 2.2 min (96 atoms, 4 k-points, 17 steps) on 16 vCPUs (AMD EPYC), summing to 6.6 min.", "r²SCAN+rVV10 single point, 12 runs: from 8 s (32 atoms, 40 k-points) to 49 s (96 atoms, 6 k-points, cell with vacuum) on 16 vCPUs (AMD EPYC), summing to 4.3 min.", "r²SCAN+rVV10 single point, 3 runs (32 atoms): from 16 s (30 k-points) to 19 s (6 k-points, cell with vacuum) on 4 vCPUs (AMD EPYC), summing to 53 s.", "r²SCAN+rVV10 single point with band energies, 3 runs (cell with vacuum): from 57 s (64 atoms, 15 k-points, bands at 26 k-points) to 75 s (96 atoms, 10 k-points, bands at 21 k-points) on 16 vCPUs (AMD EPYC), summing to 3.2 min.", "r²SCAN+rVV10 single point with band energies, 2 runs (32 atoms, bands at 1 k-point): 14 s (18 k-points) and 14 s (20 k-points) on 4 vCPUs (AMD EPYC).", "HSE06 single point with band energies (32 atoms, 18 k-points, bands at 1 k-point): 23 s on 16 vCPUs (AMD EPYC).", "HSE06 single point, 3 runs (cell with vacuum): from 32 s (32 atoms, 6 k-points) to 48 s (64 atoms, 3 k-points) on 16 vCPUs (AMD EPYC), summing to 1.9 min.", "Together these used 13 vCPU-hours.", "These runs were for 5 cuts of its faces together."]}}